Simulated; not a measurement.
{"material": "Cr(110) on LiGaO₂(100) (β-NaFeO₂ structure)", "family": "metal films on oxides and halides", "design": {"metal": "Cr(110)", "substrate": "LiGaO2(100)"}, "interface": "Cr(110) on LiGaO₂(100) (β-NaFeO₂ structure)", "metal_structure": "bcc", "model": "A clean film on a clean face, at 0 K. It is strained to a common cell with at least six of its atoms to a layer, and never to a smaller one or a multiple of that, even where the two lattices match, so it usually meets the face at many different sites. The work of adhesion is the work to part them, or twice the metal's surface energy if that is less. The contact angle follows from it by the Young–Dupré equation.", "method": "r²SCAN+rVV10 with PAW, in our DFT code. The learned potential PET-MAD searched for the face's reconstruction and the film's placing, and DFT relaxed the lowest that it found, with the ceramic's lower half held and the film's outer layers rigid. There is no dipole correction. The search had left different reconstructions on the slab's top and its underside, and the film was laid on each. The first is the top's, and the second is the underside's, copied to the top. The work is counted from the more stable interface, which is the first, to the lower of the two bare slabs and of the two free films. The structures, the distances and the work before the sides relax are that interface's. The ceramic's surface energy is that of a slab with the lower of those two reconstructions on both sides, by r²SCAN+rVV10 in our DFT code, with its own PAW datasets and a smooth cutoff centred on 540 eV. Each material's crystal, the ceramic's surface energy and the metal's were calculated once beforehand, and aren't among this design's timed runs. The crystals are from our DFT code, and a surface energy whose method isn't given above is from our DFT code.", "check_against_measurements": {"summary": "The work of adhesion was compared with published wetting, mostly read at second hand (Harding 1970, Ogino 1973, Li 1992, Gladkikh 2015, and others). Nearly all is of liquid drops, whose works were divided by 0.78, the median ratio of the liquids' measured tensions to the calculated surface energies. On 46 pairs, changes were 0.73 J/m² off, against 0.84 for predicting none, but changes of substrate alone were no better than predicting none, and Fe, Co and Ni on silica came out about 1 J/m² too low. So the least change is supported only for a change of metal. A single contact angle, fitted to all pairs, does better, at 0.60. Pairs that reacted in the laboratory were left out, though some are allowed here, such as Ti on MgO. The angle was not scored, and the height and the barrier are unchecked. Three pairs that were found later, on Y₂O₃ and BaTiO₃, were missed by 0.4 to 0.6 J/m², and leave those figures nearly as they are. Only 16 of the listed crystals were compared, so the rest are unchecked, as are films of Sb, Bi and compounds.", "properties": {"work of adhesion": {"bar": "missed, with an error in a change of 0.73 J/m² where at most 0.45 was allowed, and 73% of signs right where 80% were needed", "least_change_taken_as_resolved": "0.8 J/m²"}}, "failed": {"a work of adhesion's change between two substrates": "an error in a change of 0.68 J/m², against a bar of 0.45 and 0.60 for predicting no change"}}, "warnings": ["This method makes chromium far too magnetic, with 2.4 to 2.8 μB inside test films and a lattice constant of 2.945 Å in our DFT code, and 2.7 μB and 2.950 Å for the crystal in VASP, against a measured 0.62 μB and 2.884 Å (as quoted by Harris-Lee et al. 2021, arXiv:2103.02532). Held nonmagnetic, in cells of other strains, its surface energy was a quarter higher, and its work to part about 0.1 J/m² higher on three oxides and 1.0 higher on one nitride. So its values needn't be real chromium's.", "The pair was screened for reactions by a potential with no spin, which can miss this metal's."], "caution": "Some of these results are doubtful; see the notes after them.", "work_of_adhesion_J_per_m2": 1.72, "work_to_part_J_per_m2": 1.72, "work_to_part_before_sides_relax_J_per_m2": 3.64, "work_to_part_by_PET_MAD_J_per_m2": null, "given_back_as_sides_relax_J_per_m2": null, "contact_angle_degrees": 117, "metal_surface_energy_J_per_m2": 3.13, "ceramic_surface_energy_mean_of_both_faces_J_per_m2": 0.98, "first_layer_above_highest_ceramic_atom_angstrom": 1.64, "first_layer_to_nearest_ceramic_atom": {"Cr–O": {"least_angstrom": 2.05, "mean_angstrom": 2.57, "film_atoms": 16, "film_atoms_near_the_least": 9, "near_means_within_angstrom": 0.35}, "Cr–Ga": {"least_angstrom": 2.49, "mean_angstrom": 3.0, "film_atoms": 16, "film_atoms_near_the_least": 7, "near_means_within_angstrom": 0.35}, "Cr–Li": {"least_angstrom": 2.61, "mean_angstrom": 3.19, "film_atoms": 16, "film_atoms_near_the_least": 5, "near_means_within_angstrom": 0.35}}, "in_the_top_angstrom_of_a_cell_of_the_bare_face": "4 O, 2 Li and 2 Ga, for the reconstruction under the film", "area_angstrom2": 94.7, "film_principal_strains": [0.0269, -0.0601], "angle_as_laid_between_film_shortest_in_plane_bond_and_face_shortest_repeat_degrees": 0.0, "k_mesh": [5, 2, 1], "electron_barrier_with_HSE06_edges_eV": 1.11, "ceramic_HSE06_gap_on_its_mesh_eV": 5.14, "barrier_range_over_the_middle_atoms_eV": 0.46, "barrier_definition": "The bulk's HSE06 conduction edge, lined up on the electrostatic potential at the slab's middle atoms, less the slab's r²SCAN+rVV10 Fermi level. The range is the span of those atoms' line-ups. That span is between single sites of a thin, relaxed slab, and isn't the mean's error. In 173 test designs the innermost atoms alone moved the mean by at most about 0.25 eV.", "crystals": ["LiGaO₂ is indexed in Pna21, with a = 5.373 Å, b = 6.331 Å, c = 4.986 Å, as DFT relaxed it. It started from the Crystallography Open Database's entry 1526802, which PET-MAD relaxed first."], "structure_relaxed_by_PET_MAD": {"cell_angstrom": [[0.0, 4.986, 0.0], [-18.994, 0.0, 0.0], [0.0, 0.0, 28.049]], "elements": ["O", "O", "O", "Ga", "Ga", "Ga", "Li", "Li", "Li", "O", "O", "O", "O", "O", "O", "Li", "Li", "Li", "Ga", "Ga", "Ga", "O", "O", "O", "O", "O", "O", "Ga", "Ga", "Ga", "Li", "Li", "Li", "O", "O", "O", "O", "O", "O", "Li", "Li", "Li", "Ga", "Ga", "Ga", "O", "O", "O", "O", "O", "O", "Ga", "Ga", "Ga", "Li", "Li", "Li", "O", "O", "O", "O", "O", "O", "Li", "Li", "Li", "Ga", "Ga", "Ga", "O", "O", "O", "O", "O", "O", "Ga", "Ga", "Ga", "Li", "Li", "Li", "O", "O", "O", "O", "O", "O", "Li", "Li", "Li", "Ga", "Ga", "Ga", "O", "O", "O", "Cr", "Cr", "Cr", "Cr", "Cr", "Cr", "Cr", "Cr", "Cr", "Cr", "Cr", "Cr", "Cr", "Cr", "Cr", "Cr", "Cr", "Cr", "Cr", "Cr", "Cr", "Cr", "Cr", "Cr", "Cr", "Cr", "Cr", "Cr", "Cr", "Cr", "Cr", "Cr", "Cr", "Cr", "Cr", "Cr", "Cr", "Cr", "Cr", "Cr", "Cr", "Cr", "Cr", "Cr", "Cr", "Cr", "Cr", "Cr", "Cr", "Cr", "Cr", "Cr", "Cr", "Cr", "Cr", "Cr", "Cr", "Cr", "Cr", "Cr", "Cr", "Cr", "Cr", "Cr"], "positions_angstrom": [[-2.401, 0.642, 5.5], [-8.732, 0.642, 5.5], [-15.063, 0.642, 5.5], [-3.971, 0.051, 6.17], [-10.302, 0.051, 6.17], [-16.633, 0.051, 6.17], [-18.28, 2.515, 5.519], [-5.618, 2.515, 5.519], [-11.949, 2.515, 5.519], [-5.557, 0.669, 5.578], [-11.889, 0.669, 5.578], [-18.22, 0.669, 5.578], [-0.811, 3.185, 6.207], [-7.142, 3.185, 6.207], [-13.473, 3.185, 6.207], [-2.34, 2.503, 5.521], [-8.672, 2.503, 5.521], [-15.003, 2.503, 5.521], [-0.82, 4.982, 6.258], [-7.151, 4.982, 6.258], [-13.483, 4.982, 6.258], [-3.992, 3.185, 6.326], [-10.323, 3.185, 6.326], [-16.655, 3.185, 6.326], [-0.87, 0.578, 8.069], [-7.202, 0.578, 8.069], [-13.533, 0.578, 8.069], [-3.97, 2.577, 8.057], [-10.301, 2.577, 8.057], [-16.633, 2.577, 8.057], [-0.788, 2.545, 7.984], [-7.119, 2.545, 7.984], [-13.45, 2.545, 7.984], [-3.9, 0.679, 8.064], [-10.231, 0.679, 8.064], [-16.563, 0.679, 8.064], [-2.444, 3.165, 8.901], [-8.775, 3.165, 8.901], [-15.106, 3.165, 8.901], [-5.544, 0.05, 8.96], [-11.876, 0.05, 8.96], [-18.207, 0.05, 8.96], [-2.368, 0.029, 8.968], [-8.699, 0.029, 8.968], [-15.03, 0.029, 8.968], [-5.466, 3.073, 9.004], [-11.798, 3.073, 9.004], [-18.129, 3.073, 9.004], [-2.373, 0.598, 10.718], [-8.708, 0.559, 10.726], [-15.01, 0.603, 10.723], [-5.564, 2.512, 10.762], [-11.877, 2.526, 10.765], [-18.206, 2.568, 10.782], [-2.434, 2.566, 10.765], [-8.733, 2.522, 10.764], [-15.065, 2.583, 10.794], [-5.634, 0.657, 10.818], [-11.924, 0.672, 10.82], [-18.282, 0.713, 10.831], [-0.754, 3.2, 11.607], [-7.082, 3.129, 11.636], [-13.371, 3.196, 11.636], [-3.976, 0.044, 11.637], [-10.29, -0.01, 11.654], [-16.622, 0.127, 11.656], [-0.84, 0.069, 11.595], [-7.178, -0.002, 11.59], [-13.48, 0.066, 11.612], [-4.12, 3.082, 11.802], [-10.395, 3.016, 11.815], [-16.789, 3.175, 11.846], [-0.872, 0.624, 13.354], [-7.22, 0.503, 13.348], [-13.444, 0.668, 13.351], [-4.022, 2.515, 13.564], [-10.282, 2.377, 13.528], [-16.588, 2.666, 13.619], [-0.959, 2.555, 13.404], [-7.099, 2.468, 13.562], [-13.406, 2.61, 13.559], [-3.869, 0.682, 13.448], [-10.157, 0.541, 13.528], [-16.502, 0.827, 13.454], [-2.501, 3.262, 14.327], [-8.796, 2.989, 14.532], [-15.039, 3.403, 14.312], [-5.561, 4.95, 14.045], [-11.826, 4.882, 14.101], [-18.195, 5.156, 14.086], [-2.337, 5.176, 14.458], [-8.62, 5.026, 14.511], [-14.942, 5.316, 14.43], [-5.447, 2.959, 14.724], [-11.608, 3.046, 14.704], [-17.903, 3.226, 14.948], [-14.889, 3.751, 16.414], [-12.685, 5.751, 16.609], [-19.62, 5.338, 16.608], [-17.251, 7.01, 16.511], [-21.794, 3.362, 16.386], [-26.609, 4.762, 16.73], [-24.256, 6.625, 16.425], [-29.068, 8.032, 16.279], [-15.087, 6.391, 16.667], [-12.475, 3.51, 16.435], [-19.544, 7.88, 16.428], [-17.393, 4.577, 16.508], [-22.026, 6.031, 16.688], [-26.88, 7.143, 16.44], [-24.454, 4.004, 16.481], [-29.209, 5.296, 16.624], [-16.091, 5.514, 18.48], [-13.675, 7.501, 18.483], [-20.842, 6.862, 18.498], [-18.456, 3.679, 18.426], [-23.206, 4.933, 18.433], [-27.985, 6.297, 18.406], [-25.564, 8.057, 18.434], [-30.306, 4.344, 18.458], [-13.686, 4.953, 18.479], [-30.338, 6.888, 18.436], [-18.446, 6.214, 18.458], [-16.086, 8.085, 18.47], [-20.829, 4.312, 18.46], [-25.536, 5.651, 18.461], [-23.237, 7.499, 18.465], [-27.952, 3.742, 18.473], [-14.902, 4.03, 20.466], [-12.527, 5.9, 20.466], [-19.65, 5.277, 20.466], [-17.276, 7.147, 20.466], [-22.024, 3.407, 20.466], [-26.773, 4.653, 20.466], [-24.399, 6.523, 20.466], [-29.147, 7.77, 20.466], [-14.902, 6.523, 20.466], [-12.527, 3.407, 20.466], [-19.65, 7.77, 20.466], [-17.276, 4.654, 20.466], [-22.024, 5.9, 20.466], [-26.773, 7.147, 20.466], [-24.399, 4.03, 20.466], [-29.147, 5.277, 20.466], [-16.089, 5.588, 22.549], [-13.714, 7.458, 22.549], [-20.837, 6.835, 22.549], [-18.463, 3.718, 22.549], [-23.212, 4.965, 22.549], [-27.96, 6.212, 22.549], [-25.586, 8.082, 22.549], [-30.334, 4.342, 22.549], [-13.714, 4.965, 22.549], [-30.334, 6.835, 22.549], [-18.463, 6.212, 22.549], [-16.089, 8.082, 22.549], [-20.837, 4.342, 22.549], [-25.586, 5.588, 22.549], [-23.211, 7.458, 22.549], [-27.96, 3.718, 22.549]]}, "structure_relaxed_by_DFT": {"cell_angstrom": [[0.0, 4.986, 0.0], [-18.994, 0.0, 0.0], [0.0, 0.0, 28.049]], "elements": ["O", "O", "O", "Ga", "Ga", "Ga", "Li", "Li", "Li", "O", "O", "O", "O", "O", "O", "Li", "Li", "Li", "Ga", "Ga", "Ga", "O", "O", "O", "O", "O", "O", "Ga", "Ga", "Ga", "Li", "Li", "Li", "O", "O", "O", "O", "O", "O", "Li", "Li", "Li", "Ga", "Ga", "Ga", "O", "O", "O", "O", "O", "O", "Ga", "Ga", "Ga", "Li", "Li", "Li", "O", "O", "O", "O", "O", "O", "Li", "Li", "Li", "Ga", "Ga", "Ga", "O", "O", "O", "O", "O", "O", "Ga", "Ga", "Ga", "Li", "Li", "Li", "O", "O", "O", "O", "O", "O", "Li", "Li", "Li", "Ga", "Ga", "Ga", "O", "O", "O", "Cr", "Cr", "Cr", "Cr", "Cr", "Cr", "Cr", "Cr", "Cr", "Cr", "Cr", "Cr", "Cr", "Cr", "Cr", "Cr", "Cr", "Cr", "Cr", "Cr", "Cr", "Cr", "Cr", "Cr", "Cr", "Cr", "Cr", "Cr", "Cr", "Cr", "Cr", "Cr", "Cr", "Cr", "Cr", "Cr", "Cr", "Cr", "Cr", "Cr", "Cr", "Cr", "Cr", "Cr", "Cr", "Cr", "Cr", "Cr", "Cr", "Cr", "Cr", "Cr", "Cr", "Cr", "Cr", "Cr", "Cr", "Cr", "Cr", "Cr", "Cr", "Cr", "Cr", "Cr"], "positions_angstrom": [[-2.401, 0.642, 5.5], [-8.732, 0.642, 5.5], [-15.063, 0.642, 5.5], [-3.971, 0.051, 6.17], [-10.302, 0.051, 6.17], [-16.633, 0.051, 6.17], [-18.28, 2.515, 5.519], [-5.618, 2.515, 5.519], [-11.949, 2.515, 5.519], [-5.557, 0.669, 5.578], [-11.889, 0.669, 5.578], [-18.22, 0.669, 5.578], [-0.811, 3.185, 6.207], [-7.142, 3.185, 6.207], [-13.473, 3.185, 6.207], [-2.34, 2.503, 5.521], [-8.672, 2.503, 5.521], [-15.003, 2.503, 5.521], [-0.82, 4.982, 6.258], [-7.151, 4.982, 6.258], [-13.483, 4.982, 6.258], [-3.992, 3.185, 6.326], [-10.323, 3.185, 6.326], [-16.655, 3.185, 6.326], [-0.87, 0.578, 8.069], [-7.202, 0.578, 8.069], [-13.533, 0.578, 8.069], [-3.97, 2.577, 8.057], [-10.301, 2.577, 8.057], [-16.633, 2.577, 8.057], [-0.788, 2.545, 7.984], [-7.119, 2.545, 7.984], [-13.45, 2.545, 7.984], [-3.9, 0.679, 8.064], [-10.231, 0.679, 8.064], [-16.563, 0.679, 8.064], [-2.444, 3.165, 8.901], [-8.775, 3.165, 8.901], [-15.106, 3.165, 8.901], [-5.544, 0.05, 8.96], [-11.876, 0.05, 8.96], [-18.207, 0.05, 8.96], [-2.368, 0.029, 8.968], [-8.699, 0.029, 8.968], [-15.03, 0.029, 8.968], [-5.466, 3.073, 9.004], [-11.798, 3.073, 9.004], [-18.129, 3.073, 9.004], [-2.366, 0.603, 10.706], [-8.696, 0.567, 10.712], [-15.01, 0.619, 10.706], [-5.558, 2.504, 10.766], [-11.88, 2.522, 10.759], [-18.2, 2.571, 10.782], [-2.432, 2.565, 10.786], [-8.737, 2.519, 10.772], [-15.07, 2.591, 10.806], [-5.636, 0.649, 10.812], [-11.929, 0.672, 10.778], [-18.277, 0.718, 10.801], [-0.75, 3.206, 11.596], [-7.084, 3.124, 11.617], [-13.38, 3.208, 11.602], [-3.966, 0.034, 11.638], [-10.297, -0.014, 11.611], [-16.621, 0.15, 11.657], [-0.83, 0.076, 11.588], [-7.182, -0.005, 11.599], [-13.478, 0.074, 11.592], [-4.114, 3.077, 11.792], [-10.391, 3.025, 11.767], [-16.78, 3.206, 11.812], [-0.845, 0.646, 13.326], [-7.231, 0.492, 13.355], [-13.423, 0.719, 13.301], [-4.003, 2.496, 13.561], [-10.322, 2.373, 13.489], [-16.568, 2.712, 13.593], [-0.911, 2.57, 13.42], [-7.114, 2.457, 13.536], [-13.389, 2.649, 13.531], [-3.839, 0.664, 13.43], [-10.173, 0.539, 13.416], [-16.485, 0.871, 13.433], [-2.479, 3.232, 14.349], [-8.816, 2.947, 14.49], [-15.016, 3.46, 14.296], [-5.542, 4.927, 14.027], [-11.824, 4.91, 14.094], [-18.177, 5.171, 14.108], [-2.3, 5.163, 14.444], [-8.688, 5.0, 14.465], [-14.912, 5.381, 14.395], [-5.448, 2.943, 14.694], [-11.668, 3.042, 14.621], [-17.873, 3.224, 14.904], [-14.961, 3.861, 16.438], [-12.618, 5.873, 16.614], [-19.733, 5.312, 16.66], [-17.279, 7.05, 16.508], [-22.009, 3.442, 16.448], [-26.757, 4.737, 16.756], [-24.345, 6.597, 16.417], [-29.145, 7.92, 16.288], [-14.996, 6.393, 16.709], [-12.521, 3.418, 16.452], [-19.626, 7.811, 16.504], [-17.399, 4.565, 16.55], [-22.062, 5.943, 16.718], [-26.822, 7.203, 16.454], [-24.482, 4.049, 16.483], [-29.145, 5.408, 16.669], [-16.133, 5.533, 18.682], [-13.748, 7.458, 18.686], [-20.866, 6.874, 18.708], [-18.485, 3.706, 18.688], [-23.25, 4.972, 18.662], [-27.995, 6.29, 18.693], [-25.594, 8.102, 18.68], [-30.351, 4.34, 18.66], [-13.736, 4.92, 18.694], [-30.378, 6.87, 18.686], [-18.482, 6.212, 18.678], [-16.123, 8.048, 18.687], [-20.863, 4.336, 18.702], [-25.581, 5.645, 18.671], [-23.244, 7.492, 18.684], [-27.978, 3.741, 18.696], [-14.926, 4.039, 20.809], [-12.552, 5.909, 20.809], [-19.674, 5.286, 20.809], [-17.3, 7.156, 20.809], [-22.049, 3.416, 20.809], [-26.797, 4.662, 20.809], [-24.423, 6.532, 20.809], [-29.172, 7.779, 20.809], [-14.926, 6.532, 20.81], [-12.552, 3.416, 20.81], [-19.674, 7.779, 20.81], [-17.3, 4.663, 20.81], [-22.049, 5.909, 20.81], [-26.797, 7.156, 20.81], [-24.423, 4.039, 20.81], [-29.172, 5.286, 20.81], [-16.113, 5.598, 22.892], [-13.739, 7.467, 22.892], [-20.862, 6.844, 22.892], [-18.487, 3.728, 22.892], [-23.236, 4.974, 22.892], [-27.984, 6.221, 22.892], [-25.61, 8.091, 22.892], [-30.359, 4.351, 22.892], [-13.739, 4.974, 22.892], [-30.359, 6.844, 22.892], [-18.487, 6.221, 22.892], [-16.113, 8.091, 22.892], [-20.862, 4.351, 22.892], [-25.61, 5.598, 22.892], [-23.236, 7.467, 22.892], [-27.984, 3.728, 22.892]]}, "notes_on_the_results": {"warnings": ["The ceramic's top, from which the height is taken, is at its highest O, and 0.56 Å above the bare face's. Of the atoms in its outer 1 Å, 5 of 12 O have risen by 0.10 to 0.56 Å, 3 of 6 Ga have risen by 0.43 to 0.50 Å, 3 of 12 O have sunk by 0.13 to 0.15 Å and 4 of 6 Li have sunk by 0.13 to 0.26 Å. The rest have kept their heights within 0.1 Å.", "The film lies on a reconstruction that, when bare, is 0.67 J/m² above the other. The work to part assumes that the face has time to rebuild as it's bared, and would be 2.39 J/m² if it hadn't. A film that is laid cold may stay on the lower reconstruction, where it takes 1.00 J/m² to part.", "The face's reconstructions come from short searches, so the film or the bare face may prefer yet another."], "why_null": "work_to_part_by_PET_MAD_J_per_m2 and given_back_as_sides_relax_J_per_m2 weren't calculated for the slabs that give the work to part."}, "run_times": ["search of a film's placings with PET-MAD (160 atoms): 226 s on 16 vCPUs (AMD EPYC).", "r²SCAN+rVV10 relaxation of a slab in our DFT code (160 atoms): 774 s on 60 vCPUs (AMD EPYC).", "r²SCAN+rVV10 relaxation of a slab in our DFT code, 6 runs (64 to 96 atoms): 45 to 735 s each on 16 vCPUs (AMD EPYC, Intel Xeon).", "r²SCAN+rVV10 single point of a bare slab in our DFT code, 2 runs (96 atoms): 63 to 87 s each on 16 vCPUs (Intel Xeon).", "r²SCAN+rVV10 single point of a bare film, with spin, in our DFT code, 2 runs (64 atoms): 156 to 458 s each on 16 vCPUs (AMD EPYC, Intel Xeon).", "r²SCAN+rVV10 single point of a joined cell, with spin, in our DFT code, 2 runs (160 atoms): 157 to 201 s each on 32 vCPUs (AMD EPYC).", "r²SCAN+rVV10 single point of a crystal in our DFT code (16 atoms): 12 s on 16 vCPUs (Intel Xeon).", "HSE06 single point of a crystal in our DFT code (16 atoms): 16 s on 16 vCPUs (AMD EPYC).", "search of a film's placings with PET-MAD (160 atoms): 269 s on 16 vCPUs (AMD EPYC).", "r²SCAN+rVV10 relaxation of a joined cell, with spin, in our DFT code (160 atoms): 1,442 s on 32 vCPUs (AMD EPYC).", "r²SCAN+rVV10 relaxation of a bare slab in our DFT code, 3 runs (96 atoms): 127 to 1,380 s each on 16 vCPUs (AMD EPYC, Intel Xeon).", "r²SCAN+rVV10 relaxation of a bare film, with spin, in our DFT code, 3 runs (64 atoms): 406 to 758 s each on 16 vCPUs (AMD EPYC, Intel Xeon)."]}